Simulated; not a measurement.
{"formula": "La4Ni3Rh", "space_group": "Pmm2", "property": "optical response and colour of a metal", "method": {"name": "r²SCAN", "program": "dft", "known_error": "In our tests on 21 metals, its reflectance near 633 nm missed the measured one by 4 percentage points in the median, but by 19 to 28 in copper, TiN and AuAl₂, and in an earlier test by 38 in VN."}, "notes": ["The spectrum is that of independent particles, without local fields or spin–orbit coupling. The free electrons' damping isn't calculated, but taken as 0.1 eV. The transitions between bands are smeared by 0.1 eV, and their lifetimes, which would smooth peaks and dips, are left out.", "A reflectance is a flat surface's at normal incidence, and the colour is that of its mirror reflection in daylight. They and ε are means over polarisations. The film is free-standing and has that mean ε, and the sunlight is AM1.5G. The sphere is far smaller than the wavelength, and a value for a range is a mean over photon energy.", "r²SCAN misplaces the f levels of La, so the transitions from or to them are unreliable.", "The lowest plasmon is taken as the first energy at which ε₁ rises through zero with an ε₂ under 2, or under 5 if that zero is sharp. The strongest peak of energy loss can lie far higher. Over 8 eV ε₁ often grazes zero, so the plasmon can be many eV wide, and another zero could have counted. Its energy hasn't been tested against measurement."], "structure": {"cell": {"a": 3.87, "b": 4.323, "c": 10.983}, "sites": [["La", "1a", 0, 0, 0], ["La", "1b", 0, 0.5, 0.2687], ["La", "1c", 0.5, 0, 0.5021], ["La", "1d", 0.5, 0.5, 0.7697], ["Ni", "1a", 0, 0, 0.7044], ["Ni", "1b", 0, 0.5, 0.5651], ["Ni", "1c", 0.5, 0, 0.2191], ["Rh", "1d", 0.5, 0.5, 0.0483]], "relaxed_in": "r²SCAN", "starting_structure": "a calculated one from the Alexandria database"}, "values": {"unscreened_plasma_energy_of_free_electrons_eV": 4.01, "least_unscreened_plasma_energy_over_polarisations_eV": 2.88, "polarisation_of_plasmon_and_onset": "along b", "lowest_plasmon_eV": 10.44, "interband_onset_eV": null, "reflectance_percent": {"450 nm": 54, "550 nm": 58, "633 nm": 58, "650 nm": 57}, "permittivity_at_633_nm": {"ε1": -0.37, "ε2": 25}, "interband_ε2": {"0.5 eV": 45, "0.75 eV": 29, "1 eV": 26, "1.25 eV": 26, "1.5 eV": 26, "2 eV": 24, "3 eV": 15, "5 eV": 6.5}, "plasmonic_quality_−ε1/ε2_at_633_nm": 0.02, "colour_CIELAB": {"L*": 80, "a*": -1, "b*": 3, "C*": 3}, "sunlight_absorbed_by_an_opaque_piece_percent": 41, "daylight_through_a_10_nm_film_percent": 20, "width_of_hyperbolic_range_eV": 0.0, "absorption_of_a_small_sphere_in_water_um2_per_um3": {"400 to 700 nm": 15, "700 to 1350 nm": 5.0}, "mean_interband_ε2_from_800_to_2500_nm": 28}, "ground_state": {"method": "r²SCAN", "program": "dft", "energy_above_hull_meV_per_atom": 6, "magnetic_order": "none"}, "notes_on_the_results": {"notes": ["The free electrons' plasma energy is 4.01 eV (4.4 along a, 4.5 along b and 2.9 along c). The plasmon is given for light polarised along b, where the crystal conducts best. With the transitions between bands, the lowest plasmon lies at 10.44 eV, where that polarisation's ε₁ rises through zero and ε₂, with the free electrons' part, is 1.0.", "For light polarised along b, the ε₂ of the transitions between bands is already over 1 at 0.3 eV, the lowest energy that is looked at, so no onset is given. A clear window, in which it stays under 1 just above the plasmon, is looked for only where the plasmon lies under 5 eV.", "At 633 nm, by axis, ε is −2.9 + 27i along a, −2.9 + 22i along b and 4.7 + 25i along c. Depending on the polarisation, it reflects 60% along a, 57% along b and 55% along c, a contrast of 6 points by the unrounded values.", "The absorption of a small sphere of it in water has no strong, clear peak between 0.5 and 5 eV, but rises to 82 μm² per μm³ by 5 eV. The sphere's plasmon needs ε₁ near −3.5 and a small ε₂.", "From 0.91 eV to 2.12 eV, ε₁ is negative for one polarisation and positive for another. But to count as hyperbolic it has to be larger in size than ε₂ in both, and no such range is 0.05 eV wide. Within that stretch it comes nearest at 1.12 eV, where ε is 4.1 + 29i along a, −11 + 29i along b and 7.9 + 24i along c."]}, "run_times": {"this_property": ["r²SCAN single point with independent-particle optics (8 atoms, 336 k-points, 168-point k-mesh for the optics, 180 bands, k·p interpolation between the k-points): 3.1 min on 4 vCPUs (AMD EPYC)."]}}